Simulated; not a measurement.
{"formula": "HfTiO4", "space_group": "I-4m2", "property": "Raman spectrum", "method": {"name": "harmonic modes at Γ, from force constants, Born charges and Raman tensors by perturbation theory in r²SCAN, with Placzek's formula for a powder's areas at 532 nm and 300 K, off resonance", "program": "The DFT code, with our own scripts for the modes, their symmetries and their areas", "known_error": "In our tests on 40 insulators, half of 110 measured Raman lines were met within 1.4%, and nine in ten within 7%; none of those crystals had an imaginary mode at Γ."}, "notes": ["Strongest means of largest area. Widths aren't calculated, and a narrow line may stand taller.", "A mode whose frequency is imaginary or zero has no Raman strength.", "Only a few kinds of bond are examined in naming a mode's motion, so it may also stretch others.", "A negative frequency is an imaginary one.", "Stability away from Γ wasn't calculated.", "The values leave out spin–orbit coupling.", "The remaining notes are on the crystal's structure and ground state.", "The gap in r²SCAN is typically 20 to 30% too narrow, by our tests."], "caution": "Some of these results are doubtful; see the notes after them.", "values": {"lines_allowed_by_symmetry": 10, "strongest_line_cm-1": null, "strongest_line_percent_of_area": null, "strongest_line_efficiency_1e-9_per_cm_per_sr": null, "total_efficiency_1e-9_per_cm_per_sr": null, "lines": [{"frequency_cm-1": -131, "symmetry": "E", "area_percent_of_strongest": null, "kinetic_energy_and_motion": "Ti 80%; stretches Ti–O"}, {"frequency_cm-1": 160, "symmetry": "E", "area_percent_of_strongest": null, "kinetic_energy_and_motion": "O 99%"}, {"frequency_cm-1": 230, "symmetry": "E", "area_percent_of_strongest": null, "kinetic_energy_and_motion": "O 75%, Hf 25%"}, {"frequency_cm-1": 283, "symmetry": "B2", "area_percent_of_strongest": null, "kinetic_energy_and_motion": "O 40%, Hf 38%, Ti 22%; stretches Hf–O"}, {"frequency_cm-1": 408, "symmetry": "B2", "area_percent_of_strongest": null, "kinetic_energy_and_motion": "Ti 61%, O 39%; stretches Ti–O"}, {"frequency_cm-1": 412, "symmetry": "E", "area_percent_of_strongest": null, "kinetic_energy_and_motion": "O 95%; stretches Ti–O"}, {"frequency_cm-1": 500, "symmetry": "A1", "area_percent_of_strongest": null, "kinetic_energy_and_motion": "O 100%; stretches Hf–O"}, {"frequency_cm-1": 510, "symmetry": "B2", "area_percent_of_strongest": null, "kinetic_energy_and_motion": "O 99%"}, {"frequency_cm-1": 586, "symmetry": "A1", "area_percent_of_strongest": null, "kinetic_energy_and_motion": "O 100%; stretches Ti–O"}, {"frequency_cm-1": 684, "symmetry": "E", "area_percent_of_strongest": null, "kinetic_energy_and_motion": "O 98%; stretches Hf–O"}], "optical_modes_by_where_symmetry_allows_them": {"Raman": "2A1", "Raman and infrared": "3B2 + 5E"}, "mean_electronic_permittivity": 4.94}, "structure": {"cell": {"a": 3.889, "c": 10.081}, "sites": [["Hf", "2a", 0, 0, 0], ["Ti", "2c", 0, 0.5, 0.25], ["O", "4e", 0, 0, 0.2131], ["O", "4f", 0, 0.5, 0.0546]], "relaxed_in": "r²SCAN", "starting_structure": "a calculated one from the Open Quantum Materials Database"}, "ground_state": {"method": "r²SCAN", "program": "dft", "energy_above_hull_meV_per_atom": 46, "magnetic_order": "none"}, "notes_on_the_results": {"notes": ["By the unsettled areas, the line of largest area above 50 cm⁻¹, at 684 cm⁻¹ and of symmetry E, has an efficiency of 191 × 10⁻⁹ per cm and steradian, and 21% of the area of all the transverse lines above 50 cm⁻¹. Together, they have 926 × 10⁻⁹ per cm and steradian.", "The line at 500 cm⁻¹ is 92% as strong as the strongest, so a small error could make them change places.", "No strongest line or area counts as a value, since the structure is unstable as calculated.", "For the three strongest lines by the unsettled areas, the sites with at least 15% of the kinetic energy are: O2 (84%) in the E line at 684 cm⁻¹; O1 (98%) in the A1 line at 500 cm⁻¹; Hf (38%), O1 (27%) and Ti (22%) in the B2 line at 283 cm⁻¹. An element's sites are numbered in the structure's order.", "With a least direct gap of only 2.92 eV in r²SCAN, the Raman strengths are rough, and in our test a gap of 1.2 eV gave ZnO the wrong strongest line. They grow fast as a gap narrows, so any error in the gap shows in them, and a laser of 2.33 eV that is near the real gap, or above it, gives other strengths, by resonance.", "An imaginary frequency means that in r²SCAN the crystal would distort along that vibration. Moving the atoms along the vibration at 131i cm⁻¹ would lower the space group to Cm or C2, or further, depending on how its components are combined.", "Polar modes are given at their transverse frequencies, with only the Raman area that is scattered within about 15 cm⁻¹ of those. Their longitudinal and oblique waves scatter at other frequencies, up to 813 cm⁻¹, and are left out of the lines, the total and the shares.", "The remaining notes are on the crystal's structure and ground state.", "Another structure of this formula, one from the Materials Project in space group P1, lies 17 meV per atom below the crystal."]}, "run_times": {"this_property": ["r²SCAN DFPT Γ-point phonons, permittivity and Born charges with their ground state (6 atoms, 200 k-points, further k-points of its own for the field's response): 29 s on 4 vCPUs (AMD EPYC).", "r²SCAN DFPT Raman tensors and χ⁽²⁾ with their ground state (6 atoms, 6×6×6 k-mesh, further k-points of its own for the field's response): 32 s on 16 vCPUs (AMD EPYC).", "Together these used 10 vCPU-minutes."]}}